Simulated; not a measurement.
{"formula": "Cu2BeSnSe4", "space_group": "I-4", "property": "piezoelectric response", "method": {"name": "r²SCAN, from the Berry phases and stresses of strained cells, the Born charges and the vibrations at Γ, at 0 K", "program": "dft", "known_error": "In our tests of r²SCAN on three crystals like wurtzite, d₃₃ was 2 to 20% from the measured one, and a soft crystal's coefficients, or those whose electrons' and atoms' parts largely cancel, can be much further off."}, "notes": ["The coefficients are the independent ones of one domain, in Voigt's notation, with x along a and y in the plane of a and b. e is for a held strain, and d for a free crystal.", "The values leave out spin–orbit coupling.", "The remaining notes are on the crystal's structure and ground state.", "r²SCAN puts Cu's and Ag's filled d levels too high, so such a compound's gap is typically 0.6 to 1.1 eV too narrow, and can close."], "caution": "Some of these results are doubtful; see the notes after them.", "structure": {"cell": {"a": 5.593, "c": 11.016}, "sites": [["Cu", "2a", 0, 0, 0], ["Cu", "2c", 0, 0.5, 0.25], ["Be", "2b", 0, 0, 0.5], ["Sn", "2d", 0, 0.5, 0.75], ["Se", "8g", 0.224, 0.2507, 0.3871]], "relaxed_in": "r²SCAN", "starting_structure": "a calculated one, made by putting other elements into a structure from the Materials Project or the Crystallography Open Database and relaxing it with the learned potential PET-OMat"}, "values": {"largest_longitudinal_e_C_per_m2": 0.1, "largest_longitudinal_d_pC_per_N": 1.2, "largest_shear_d_pC_per_N": 2.3, "size_of_hydrostatic_d_pC_per_N": 0.0, "largest_longitudinal_g_mV_m_per_N": 10.3, "largest_thickness_coupling_k2_percent": 0.1, "largest_shear_thickness_coupling_k2_percent": 0.2, "largest_clamped_film_e31f_C_per_m2": 0.1, "largest_harvesting_figure_GPa": 0.1, "e_C_per_m2": {"e14": -0.06, "e15": -0.06, "e31": -0.02, "e36": -0.09}, "d_pC_per_N": {"d14": -1.4, "d15": -1.5, "d31": -0.5, "d36": -2.0}, "elastic_constants_GPa": {"C11": 95.1, "C12": 54.5, "C13": 54.8, "C33": 94.6, "C44": 41.7, "C66": 42.3, "C16": 0.6}}, "ground_state": {"method": "r²SCAN", "program": "dft", "energy_above_hull_meV_per_atom": 18, "magnetic_order": "none"}, "notes_on_the_results": {"notes": ["The longitudinal e is largest in size along (x, y, z) = (0.73, 0.37, 0.58), at −0.10 C/m². Of that, +0.46 comes from the electrons with the atoms held, and −0.56 from the atoms' shifts.", "A plate's most nearly longitudinal thickness vibration has a coupling k² of up to 0.1%, with the plate's normal along (x, y, z) = (0.76, 0.34, 0.56). Along it, the static permittivity with the cell held is 13.3, and the stiffness against stretching is 120 GPa. A shear thickness vibration's k² is up to 0.2%, with the normal along (x, y, z) = (0.22, 0.69, 0.69). Its motion is along (x, y, z) = (0.96, −0.20, −0.19), with an e of 0.08 C/m² in size and a stiffness at zero field of 38.9 GPa. The static permittivity along that normal is 13.4.", "In a film that its substrate holds in the plane, the transverse coefficient e₃₁,f, which is the charge on its faces for a stretch in the plane, is up to 0.10 C/m² in size, with the film's normal along (x, y, z) = (0.71, 0.46, 0.54). With that normal, e₃₁,f is +0.10 C/m² for a stretch along (x, y, z) = (0.71, −0.45, −0.55), against +0.06 for one across that. Of the +0.10, −0.37 comes from the electrons with the atoms held, and +0.47 from the atoms' shifts. The harvesting figure e₃₁,f²/ε is up to 0.1 GPa, with the normal along (x, y, z) = (0.71, 0.46, 0.53), where the film's relative permittivity is 13.3.", "In size, the largest longitudinal d is 1.2 pC/N, along (x, y, z) = (0.74, 0.35, 0.58). The largest voltage coefficient g of a plate with electrodes on its faces, which is d over the free crystal's permittivity, both along its normal, is 10.3 mV m/N, along (x, y, z) = (0.74, 0.35, 0.57). The largest shear coefficient of any cut is 2.3 pC/N in size, with the field along c, and the shear in the plane normal to the field. The crystal isn't polar, so an equal pressure on all sides gives no polarisation.", "The electrons' and the atoms' parts largely cancel, so e and the figures that follow from it are rough."]}, "run_times": {"this_property": ["r²SCAN DFPT Γ-point phonons, permittivity and Born charges with their ground state (8 atoms, 245 k-points, further k-points of its own for the field's response): 78 s on 16 vCPUs (AMD EPYC).", "r²SCAN single point with Berry-phase polarisation (8 atoms, 8×8×8 k-mesh): 86 s on 4 vCPUs (AMD EPYC).", "r²SCAN single point with Berry-phase polarisation, 4 runs (8 atoms, 8×8×8 k-mesh): 30 to 86 s each on 16 vCPUs (AMD EPYC), summing to 3.7 min.", "Together these used 86 vCPU-minutes."]}}